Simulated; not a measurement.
{"formula": "Fe3AgN", "space_group": "Pm-3m", "property": "optical response and colour of a metal", "method": {"name": "r²SCAN", "program": "dft", "known_error": "In our tests on 21 metals, its reflectance near 633 nm missed the measured one by 4 percentage points in the median, but by 19 to 28 in copper, TiN and AuAl₂, and in an earlier test by 38 in VN."}, "notes": ["The spectrum is that of independent particles, without local fields or spin–orbit coupling. The free electrons' damping isn't calculated, but taken as 0.1 eV. The transitions between bands are smeared by 0.1 eV, and their lifetimes, which would smooth peaks and dips, are left out.", "A reflectance is a flat surface's at normal incidence, and the colour is that of its mirror reflection in daylight. They and ε are means over polarisations. The film is free-standing and has that mean ε, and the sunlight is AM1.5G. The sphere is far smaller than the wavelength, and a value for a range is a mean over photon energy. The dip is the lowest clear local minimum from 390 to 750 nm, and its place is only rough.", "r²SCAN puts the filled d bands of Ag too high, so any transitions from them begin too low, in a true metal by some tenths of an eV. These are the figures of the magnetic order that is given, and can change much with that order. The plasma energy and colour can be far off if the moments are false.", "The lowest plasmon is taken as the first energy at which ε₁ rises through zero with an ε₂ under 2, or under 5 if that zero is sharp.", "The remaining notes are on the crystal's structure and ground state.", "r²SCAN can give a metal moments that are too large, or that the real one lacks, and can choose the wrong order."], "values": {"unscreened_plasma_energy_of_free_electrons_eV": 3.25, "lowest_plasmon_eV": null, "interband_onset_eV": null, "reflectance_percent": {"450 nm": 46, "550 nm": 48, "633 nm": 52, "650 nm": 51}, "permittivity_at_633_nm": {"ε1": 2.4, "ε2": 20}, "dip_in_reflectance": {"wavelength_nm": 490, "reflectance_percent": 42}, "interband_ε2": {"0.5 eV": 39, "0.75 eV": 38, "1 eV": 23, "1.25 eV": 18, "1.5 eV": 20, "2 eV": 19, "3 eV": 16, "5 eV": 9.4}, "colour_CIELAB": {"L*": 75, "a*": 5, "b*": 2, "C*": 5}, "sunlight_absorbed_by_an_opaque_piece_percent": 48, "daylight_through_a_10_nm_film_percent": 29, "absorption_of_a_small_sphere_in_water_um2_per_um3": {"400 to 700 nm": 15, "700 to 1350 nm": 6.1}, "mean_interband_ε2_from_800_to_2500_nm": 26}, "structure": {"cell": {"a": 3.879}, "sites": [["Fe", "3c", 0, 0.5, 0.5], ["Ag", "1a", 0, 0, 0], ["N", "1b", 0.5, 0.5, 0.5]], "relaxed_in": "r²SCAN", "starting_structure": "a calculated one from the Alexandria database"}, "ground_state": {"method": "r²SCAN", "program": "dft", "energy_above_hull_meV_per_atom": 117, "magnetic_order": "ferromagnetic"}, "notes_on_the_results": {"notes": ["The mean ε₁ first rises through zero at 0.99 eV, but with an ε₂ of 24 that is too damped to count as a plasmon. The mean ε has no plasmon up to 24 eV.", "Up to 8 eV, the mean ε₂ of the transitions between bands has local peaks of 17 at 2.9 eV and 12 at 5.3 eV. It is already over 1 at 0.3 eV, the lowest energy that is looked at, so no onset is given.", "Between 0.5 and 5 eV, a small sphere of it in water absorbs with its most prominent peak at 4.20 eV, where its cross-section for each volume is 51 μm² per μm³ and ε is 0.42 + 6.5i. The sphere's plasmon needs ε₁ near −3.5 and a small ε₂."]}, "run_times": {"this_property": ["r²SCAN single point with independent-particle optics (5 atoms, 1,458 k-points, 76 bands, k·p interpolation between the k-points, spin-polarised): 68 s on 4 vCPUs (Intel Xeon)."]}}